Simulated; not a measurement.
{"material": "Si₀.₉₆₈₇₅Ge₀.₀₃₁₂₅/Ge on Si(001)", "family": "junctions of silicon, germanium and tin", "design": {"substrate": "Si", "face": "001", "first": "Si0.96875Ge0.03125", "second": "Ge"}, "junction": "Si₀.₉₆₈₇₅Ge₀.₀₃₁₂₅/Ge on Si(001)", "substrate": "Si", "face": "001", "method": "VASP. Each layer is strained to the substrate's lattice and relaxed in r²SCAN+rVV10. Its band edges are HSE06's, plus the shift that spin–orbit coupling gives the valence edge in r²SCAN. A superlattice of the two, relaxed in r²SCAN, lines them up. An alloy's conduction edge is the centre of its lowest unfolded valley. Its valence edge comes from the centre of its cell's three top levels, split again by the standard three-band formula, with its parents' calculated splitting under this strain and the cell's own strength of spin–orbit coupling.", "check_against_measurements": {"summary": "Against 19 measured junctions on (001), the barrier for holes missed by 0.10 eV on average, which passed narrowly. Most were measured by only one laboratory each, 17 have pure silicon as one side, and only three differ in tin, by up to 10%. The four barriers for electrons all join silicon to alloys with at most 35% germanium, so those in germanium-rich or tin alloys are unchecked, as are junctions of germanium with its tin alloys, the (110) face and the gaps.", "properties": {"barrier for holes": {"bar": "met", "least_change_taken_as_resolved": "0.2 eV"}, "barrier for electrons": {"bar": "missed, with only four measured junctions against the six needed, though those were 0.05 eV off on average", "least_change_taken_as_resolved": "0.2 eV"}}}, "limits": "The atoms are at rest and the interfaces abrupt. Each layer is taken as coherent and uniform, whether or not it could be grown so. This method's gaps are mostly too small, by up to about 0.3 eV in cubic III–V compounds, 0.5 in cubic II–VI ones and 0.9 in ZnO, so it can close a narrow gap that is really open. Against the centre of the top levels in cells of 256 atoms, in r²SCAN without spin–orbit coupling, an alloy's valence edge was mostly within 0.04 eV, but up to 0.12 too low in alloys of very unlike anions, whose highest, partly localised level lay up to 0.18 above it. The small cell also mixes the valleys, so the conduction edge can lie 0.3 eV above the cell's lowest level, and is then uncertain by about 0.1.", "definition": "A barrier is the step in energy that a carrier meets in passing from the first layer into the second, as the mean of the superlattice's two interfaces. For electrons it is the second layer's conduction edge less the first's, and for holes the first layer's valence edge less the second's.", "barriers_eV": {"HSE06": {"electrons": 0.385, "holes": -0.947}, "HSE06 with spin–orbit coupling": {"electrons": 0.385, "holes": -1.027}}, "alignment_as_calculated": "of type II, with electrons in the first layer and holes in the second, whose edges lie 0.07 eV apart (within the method's error of touching)", "first_layer": {"material": "Si0.96875Ge0.03125", "cell": "one special quasirandom structure of 32 atoms", "unstrained_a_by_Vegards_law_A": 5.439, "mean_strain_in_plane_percent": -0.13, "strain_along_growth_axis_percent": 0.04, "mean_tensile_stress_in_plane_GPa": -0.2, "mean_bond_lengths_A": {"Si–Ge": 2.384, "Si–Si": 2.351}, "band_gap_eV": {"HSE06": 1.116, "HSE06 with spin–orbit coupling": 1.097}, "HSE06_valleys_above_conduction_edge_eV": {"Δ": [0.0, 0.0, 0.01], "X": [0.12, 0.12, 0.14], "L": [1.07, 1.07, 1.07, 1.07], "Γ": [2.16]}, "splitting_of_top_two_valence_bands_from_its_parents_under_this_strain_eV": 0.011, "small_cells_own_highest_level_above_the_valence_edge_eV": -0.001, "structure_before_relaxing": {"cell_A": [[7.682, 0.0, 0.0], [0.0, 7.682, 0.0], [0.0, 0.0, 10.891]], "symbols": ["Si", "Si", "Si", "Si", "Si", "Si", "Si", "Si", "Si", "Si", "Si", "Si", "Si", "Si", "Si", "Si", "Si", "Si", "Si", "Si", "Si", "Si", "Si", "Si", "Si", "Si", "Si", "Si", "Si", "Ge", "Si", "Si"], "positions_A": [[0.0, 0.0, 0.681], [1.92, 0.0, 2.042], [1.92, 1.92, 3.403], [0.0, 1.92, 4.765], [0.0, 0.0, 6.126], [1.92, 0.0, 7.488], [1.92, 1.92, 8.849], [0.0, 1.92, 10.21], [0.0, 3.841, 0.681], [1.92, 3.841, 2.042], [1.92, 5.762, 3.403], [0.0, 5.762, 4.765], [0.0, 3.841, 6.126], [1.92, 3.841, 7.488], [1.92, 5.762, 8.849], [0.0, 5.762, 10.21], [3.841, 0.0, 0.681], [5.762, 0.0, 2.042], [5.762, 1.92, 3.403], [3.841, 1.92, 4.765], [3.841, 0.0, 6.126], [5.762, 0.0, 7.488], [5.762, 1.92, 8.849], [3.841, 1.92, 10.21], [3.841, 3.841, 0.681], [5.762, 3.841, 2.042], [5.762, 5.762, 3.403], [3.841, 5.762, 4.765], [3.841, 3.841, 6.126], [5.762, 3.841, 7.488], [5.762, 5.762, 8.849], [3.841, 5.762, 10.21]]}, "structure_after_relaxing": {"cell_A": [[7.682, 0.0, 0.0], [0.0, 7.682, 0.0], [0.0, 0.0, 10.882]], "symbols": ["Si", "Si", "Si", "Si", "Si", "Si", "Si", "Si", "Si", "Si", "Si", "Si", "Si", "Si", "Si", "Si", "Si", "Si", "Si", "Si", "Si", "Si", "Si", "Si", "Si", "Si", "Si", "Si", "Si", "Ge", "Si", "Si"], "positions_A": [[0.003, 0.0, 0.685], [1.92, 0.0, 2.04], [1.92, 1.917, 3.396], [0.004, 1.917, 4.756], [0.001, -0.0, 6.122], [1.92, 0.0, 7.482], [1.92, 1.92, 8.841], [0.004, 1.917, 10.207], [-0.0, 3.841, 0.68], [1.92, 3.841, 2.04], [1.92, 5.765, 3.396], [0.004, 5.765, 4.756], [0.024, 3.841, 6.102], [1.92, 3.841, 7.481], [1.92, 5.762, 8.841], [0.004, 5.765, 10.207], [3.838, 0.0, 0.685], [5.762, 0.0, 2.041], [5.762, 1.921, 3.401], [3.837, 1.917, 4.756], [3.84, -0.0, 6.122], [5.762, -0.0, 7.483], [5.762, 1.897, 8.862], [3.837, 1.917, 10.207], [3.841, 3.841, 0.68], [5.762, 3.841, 2.04], [5.762, 5.761, 3.401], [3.837, 5.765, 4.756], [3.817, 3.841, 6.102], [5.762, 3.841, 7.482], [5.762, 5.785, 8.862], [3.837, 5.765, 10.207]]}}, "second_layer": {"material": "Ge", "cell": "four atoms", "unstrained_a_by_Vegards_law_A": 5.65, "mean_strain_in_plane_percent": -3.86, "strain_along_growth_axis_percent": 2.84, "mean_tensile_stress_in_plane_GPa": -6.5, "mean_bond_lengths_A": {"Ge–Ge": 2.408}, "band_gap_eV": {"HSE06": 0.553, "HSE06 with spin–orbit coupling": 0.455}, "HSE06_valleys_above_conduction_edge_eV": {"Δ": [-0.0, -0.0, 0.68], "L": [0.13, 0.13, 0.13, 0.13], "X": [0.23, 0.23, 0.83], "Γ": [0.62]}, "r2SCAN_splitting_of_top_two_valence_bands_eV": 0.162, "structure_before_relaxing": {"cell_A": [[3.841, 0.0, 0.0], [0.0, 3.841, 0.0], [0.0, 0.0, 5.863]], "symbols": ["Ge", "Ge", "Ge", "Ge"], "positions_A": [[0.0, 0.0, 0.733], [1.92, 0.0, 2.199], [1.92, 1.92, 3.664], [0.0, 1.92, 5.13]]}, "structure_after_relaxing": {"cell_A": [[3.841, 0.0, 0.0], [0.0, 3.841, 0.0], [0.0, 0.0, 5.81]], "symbols": ["Ge", "Ge", "Ge", "Ge"], "positions_A": [[0.0, -0.0, 0.726], [1.92, 0.0, 2.179], [1.92, 1.92, 3.632], [-0.0, 1.92, 5.084]]}}, "superlattice_before_relaxing": {"cell_A": [[7.682, 0.0, 0.0], [0.0, 7.682, 0.0], [0.0, 0.0, 33.755]], "symbols": ["Si", "Si", "Si", "Si", "Si", "Si", "Si", "Si", "Si", "Si", "Si", "Si", "Si", "Si", "Si", "Si", "Si", "Si", "Si", "Si", "Si", "Si", "Si", "Si", "Si", "Si", "Si", "Si", "Si", "Ge", "Si", "Si", "Si", "Si", "Si", "Si", "Si", "Si", "Si", "Si", "Si", "Si", "Si", "Si", "Si", "Si", "Si", "Si", "Ge", "Ge", "Ge", "Ge", "Ge", "Ge", "Ge", "Ge", "Ge", "Ge", "Ge", "Ge", "Ge", "Ge", "Ge", "Ge", "Ge", "Ge", "Ge", "Ge", "Ge", "Ge", "Ge", "Ge", "Ge", "Ge", "Ge", "Ge", "Ge", "Ge", "Ge", "Ge", "Ge", "Ge", "Ge", "Ge", "Ge", "Ge", "Ge", "Ge", "Ge", "Ge", "Ge", "Ge", "Ge", "Ge", "Ge", "Ge"], "positions_A": [[0.003, 0.0, 0.685], [1.92, 0.0, 2.04], [1.92, 1.917, 3.396], [0.004, 1.917, 4.756], [0.001, 0.0, 6.122], [1.92, 0.0, 7.482], [1.92, 1.92, 8.841], [0.004, 1.917, 10.207], [7.682, 3.841, 0.68], [1.92, 3.841, 2.04], [1.92, 5.765, 3.396], [0.004, 5.765, 4.756], [0.024, 3.841, 6.102], [1.92, 3.841, 7.481], [1.92, 5.762, 8.841], [0.004, 5.765, 10.207], [3.838, 0.0, 0.685], [5.762, 0.0, 2.041], [5.762, 1.921, 3.401], [3.837, 1.917, 4.756], [3.84, 0.0, 6.122], [5.762, 7.682, 7.483], [5.762, 1.897, 8.862], [3.837, 1.917, 10.207], [3.841, 3.841, 0.68], [5.762, 3.841, 2.04], [5.762, 5.761, 3.401], [3.837, 5.765, 4.756], [3.817, 3.841, 6.102], [5.762, 3.841, 7.482], [5.762, 5.785, 8.862], [3.837, 5.765, 10.207], [0.003, 0.0, 11.568], [1.92, 0.0, 12.923], [1.92, 1.917, 14.278], [0.004, 1.917, 15.639], [7.682, 3.841, 11.562], [1.92, 3.841, 12.922], [1.92, 5.765, 14.278], [0.004, 5.765, 15.639], [3.838, 0.0, 11.568], [5.762, 0.0, 12.923], [5.762, 1.921, 14.283], [3.837, 1.917, 15.639], [3.841, 3.841, 11.562], [5.762, 3.841, 12.923], [5.762, 5.761, 14.283], [3.837, 5.765, 15.639], [0.0, 0.0, 17.05], [1.92, 0.0, 18.502], [1.92, 1.92, 19.955], [0.0, 1.92, 21.408], [0.0, 0.0, 22.86], [1.92, 0.0, 24.313], [1.92, 1.92, 25.766], [0.0, 1.92, 27.218], [0.0, 0.0, 28.671], [1.92, 0.0, 30.123], [1.92, 1.92, 31.576], [0.0, 1.92, 33.029], [0.0, 3.841, 17.05], [1.92, 3.841, 18.502], [1.92, 5.762, 19.955], [0.0, 5.762, 21.408], [0.0, 3.841, 22.86], [1.92, 3.841, 24.313], [1.92, 5.762, 25.766], [0.0, 5.762, 27.218], [0.0, 3.841, 28.671], [1.92, 3.841, 30.123], [1.92, 5.762, 31.576], [0.0, 5.762, 33.029], [3.841, 0.0, 17.05], [5.762, 0.0, 18.502], [5.762, 1.92, 19.955], [3.841, 1.92, 21.408], [3.841, 0.0, 22.86], [5.762, 0.0, 24.313], [5.762, 1.92, 25.766], [3.841, 1.92, 27.218], [3.841, 0.0, 28.671], [5.762, 0.0, 30.123], [5.762, 1.92, 31.576], [3.841, 1.92, 33.029], [3.841, 3.841, 17.05], [5.762, 3.841, 18.502], [5.762, 5.762, 19.955], [3.841, 5.762, 21.408], [3.841, 3.841, 22.86], [5.762, 3.841, 24.313], [5.762, 5.762, 25.766], [3.841, 5.762, 27.218], [3.841, 3.841, 28.671], [5.762, 3.841, 30.123], [5.762, 5.762, 31.576], [3.841, 5.762, 33.029]]}, "superlattice_after_relaxing": {"cell_A": [[7.682, 0.0, 0.0], [0.0, 7.682, 0.0], [0.0, 0.0, 33.755]], "symbols": ["Si", "Si", "Si", "Si", "Si", "Si", "Si", "Si", "Si", "Si", "Si", "Si", "Si", "Si", "Si", "Si", "Si", "Si", "Si", "Si", "Si", "Si", "Si", "Si", "Si", "Si", "Si", "Si", "Si", "Ge", "Si", "Si", "Si", "Si", "Si", "Si", "Si", "Si", "Si", "Si", "Si", "Si", "Si", "Si", "Si", "Si", "Si", "Si", "Ge", "Ge", "Ge", "Ge", "Ge", "Ge", "Ge", "Ge", "Ge", "Ge", "Ge", "Ge", "Ge", "Ge", "Ge", "Ge", "Ge", "Ge", "Ge", "Ge", "Ge", "Ge", "Ge", "Ge", "Ge", "Ge", "Ge", "Ge", "Ge", "Ge", "Ge", "Ge", "Ge", "Ge", "Ge", "Ge", "Ge", "Ge", "Ge", "Ge", "Ge", "Ge", "Ge", "Ge", "Ge", "Ge", "Ge", "Ge"], "positions_A": [[-0.002, -0.0, 0.692], [1.92, -0.0, 2.036], [1.92, 1.915, 3.396], [0.004, 1.916, 4.758], [0.001, -0.0, 6.124], [1.92, -0.0, 7.483], [1.92, 1.92, 8.841], [0.004, 1.916, 10.207], [7.681, 3.841, 0.695], [1.92, 3.841, 2.045], [1.92, 5.767, 3.396], [0.004, 5.766, 4.758], [0.024, 3.841, 6.102], [1.92, 3.841, 7.482], [1.92, 5.762, 8.841], [0.004, 5.766, 10.207], [3.843, -0.0, 0.692], [5.762, -0.0, 2.046], [5.762, 1.92, 3.405], [3.837, 1.916, 4.758], [3.84, -0.0, 6.124], [5.762, 7.682, 7.484], [5.762, 1.896, 8.863], [3.837, 1.916, 10.207], [3.842, 3.841, 0.695], [5.762, 3.841, 2.047], [5.762, 5.762, 3.405], [3.837, 5.766, 4.758], [3.817, 3.841, 6.102], [5.762, 3.841, 7.482], [5.762, 5.786, 8.863], [3.837, 5.766, 10.207], [0.005, 0.0, 11.569], [1.921, 0.0, 12.929], [1.921, 1.923, 14.281], [-0.001, 1.921, 15.629], [7.682, 3.841, 11.56], [1.921, 3.841, 12.919], [1.921, 5.759, 14.281], [-0.001, 5.761, 15.629], [3.836, 0.0, 11.569], [5.762, 0.0, 12.92], [5.762, 1.921, 14.277], [3.842, 1.921, 15.629], [3.841, 3.841, 11.56], [5.762, 3.841, 12.918], [5.762, 5.761, 14.277], [3.842, 5.761, 15.629], [-0.0, 0.0, 17.028], [1.921, 0.0, 18.489], [1.921, 1.921, 19.944], [0.0, 1.92, 21.4], [-0.0, -0.0, 22.855], [1.92, -0.0, 24.311], [1.921, 1.92, 25.766], [0.0, 1.92, 27.222], [0.0, -0.0, 28.678], [1.92, -0.0, 30.134], [1.92, 1.921, 31.589], [-0.001, 1.921, 33.048], [-0.0, 3.841, 17.029], [1.92, 3.841, 18.489], [1.921, 5.761, 19.944], [0.0, 5.762, 21.4], [-0.0, 3.841, 22.855], [1.921, 3.841, 24.311], [1.92, 5.761, 25.766], [0.0, 5.762, 27.222], [0.0, 3.841, 28.678], [1.92, 3.841, 30.134], [1.92, 5.761, 31.589], [-0.001, 5.761, 33.048], [3.841, 0.0, 17.028], [5.762, -0.0, 18.489], [5.761, 1.921, 19.944], [3.841, 1.92, 21.4], [3.841, -0.0, 22.855], [5.762, 0.0, 24.311], [5.761, 1.92, 25.767], [3.841, 1.92, 27.222], [3.841, 0.0, 28.678], [5.762, -0.0, 30.133], [5.762, 1.921, 31.588], [3.842, 1.921, 33.048], [3.841, 3.841, 17.029], [5.762, 3.841, 18.489], [5.762, 5.762, 19.944], [3.841, 5.762, 21.4], [3.841, 3.841, 22.855], [5.761, 3.841, 24.311], [5.762, 5.762, 25.767], [3.841, 5.762, 27.222], [3.841, 3.841, 28.678], [5.762, 3.841, 30.133], [5.762, 5.761, 31.588], [3.842, 5.761, 33.048]]}, "run_times": ["r²SCAN+rVV10 relaxation of a strained layer in VASP, 2 runs (4 to 32 atoms): 154 to 702 s each on 16 vCPUs (Intel Xeon).", "r²SCAN and HSE06 levels of a strained layer in VASP, 2 runs (4 to 32 atoms): 197 to 730 s each on 16 vCPUs (AMD EPYC).", "r²SCAN levels of a strained layer, without and with spin–orbit coupling, in VASP, 2 runs (4 to 32 atoms): 65 to 376 s each on 16 vCPUs (AMD EPYC, Intel Xeon).", "r²SCAN relaxation of the superlattice in VASP (96 atoms): 336 s on 60 vCPUs (Intel Xeon)."]}